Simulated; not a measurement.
{"formula": "Fr2Tl3F5", "space_group": "C2/m", "property": "relaxed structure and formation energy", "method": {"name": "r²SCAN", "program": "our DFT code", "known_error": "On oxides and halides in our tests, it missed measured formation enthalpies by 0.07 eV per atom and volumes by 1% on average."}, "notes": ["A learned potential took the relaxation's first steps, and DFT finished it. No distortion of lower symmetry was looked for, except any that an order of spins or orbitals brings, so the crystal may be unstable against one.", "The values with spin–orbit coupling rest on a further run, with no atom moved. All the others leave it out. In our tests on six compounds, our DFT code and VASP differed by 0.01 eV per atom on average in the coupling's effect on the formation energy.", "The hull is built from a list of measured and predicted phases of these elements, in the same method. Most of those were relaxed by a learned potential and then loosely by DFT, which in a few left the potential's cell as it was.", "A label such as Tl1 counts that element's sites, in the structure's order.", "The formation energy is relative to bcc Fr (a calculated form, as the solid has never been made), hcp Tl and F₂ molecules.", "Our list of phases has no other structure of this formula, so none was compared.", "Nearly all the compounds of Fr from which the hull is built are copies of like elements' compounds, so a missing competing phase is likelier than usual.", "Francium has no stable isotope, so this crystal is radioactive.", "Without spin–orbit coupling, the gap in r²SCAN of a halide of Tl or Pb is typically about 10% too narrow.", "With spin–orbit coupling a gap in r²SCAN is usually too narrow, so it needn't be nearer the real one than the gap without."], "structure": {"cell": {"a": 14.37, "b": 4.094, "c": 10.365, "beta": 125.42}, "sites": [["Fr", "4i", 0.1737, 0, 0.7674], ["Tl", "2a", 0, 0, 0], ["Tl", "4i", 0.3873, 0, 0.6287], ["F", "2d", 0, 0.5, 0.5], ["F", "4i", 0.1951, 0, 0.3009], ["F", "4i", 0.4135, 0, 0.0925]], "relaxed_in": "r²SCAN", "before_relaxation": {"source": "a guess, made by putting other elements into another crystal's structure, with its cell estimated from like compounds, by learned potentials and a fit to DFT's volumes", "space_group": "C2/m", "cell": {"a": 14.332, "b": 4.102, "c": 10.388, "beta": 125.2}, "sites": [["Fr", "4i", 0.1739, 0, 0.7689], ["Tl", "2a", 0, 0, 0], ["Tl", "4i", 0.3862, 0, 0.6274], ["F", "2d", 0, 0.5, 0.5], ["F", "4i", 0.197, 0, 0.2976], ["F", "4i", 0.4109, 0, 0.0943]]}}, "values": {"formation_energy_eV_per_atom": -2.195, "energy_above_hull_meV_per_atom": 43, "band_gap_eV": 3.05, "gap_is_direct": true, "least_direct_gap_eV": 3.05, "density_g_per_cm3": 7.71, "volume_Å3_per_atom": 24.84, "magnetic_order": "none", "formation_energy_with_spin_orbit_eV_per_atom": -2.143, "band_gap_with_spin_orbit_eV": 2.89, "least_direct_gap_with_spin_orbit_eV": 2.89, "dimensions_of_bonding": 3, "is_polar": false, "nearest_neighbours_Å": {"Tl–F": 2.63, "Fr–F": 3.13}, "neighbours": {"Fr": "7 F (3 at 3.13, 2 at 3.16 and 2 at 3.18 Å)", "Tl1": "6 F (2 at 2.73 and 4 at 2.84 Å) [TlF₆ octahedron]", "Tl2": "5 F at 2.63 to 2.88 Å [distorted TlF₅ trigonal bipyramid]", "F1": "2 Tl at 2.63 Å (180° apart) and 4 Fr at 3.18 Å", "F2": "4 Tl (2 at 2.67, 1 at 2.73 and 1 at 2.88 Å) and 2 Fr at 3.13 Å", "F3": "3 Tl (1 at 2.64 and 2 at 2.84 Å) and 3 Fr (1 at 3.13 and 2 at 3.16 Å)"}, "shortest_distances_of_other_pairs_Å": {"Tl–Tl": 3.79}, "lowest_mixture_of_other_formulas": [{"formula": "Fr2TlF3", "space_group": "Cmcm", "share_of_atoms": 0.6, "formation_energy_eV_per_atom": -2.475, "structure_is_by_analogy": true}, {"formula": "TlF", "space_group": "Pbcm", "share_of_atoms": 0.4, "formation_energy_eV_per_atom": -1.882, "structure_is_from": "the Materials Project"}], "energy_above_that_mixture_meV_per_atom": 43}, "notes_on_the_results": {"notes": ["Through its 6 F, Tl1 shares edges with 6 Tl, and corners with 2 Tl (Tl–F–Tl 175°). Through its 5 F, Tl2 shares edges with 4 Tl, and corners with 4 Tl (Tl–F–Tl 100 to 180°). That count leaves out Fr.", "The relaxed crystal is itself among the listed phases, one built by analogy with a form of Cs₂Tl₃F₅.", "No moments survive from a start with parallel spins.", "The band gap is direct, at the zone-boundary point k = (0.5, 0.5, 0). Here k is in the reciprocal axes of the conventional cell."]}, "run_times": {"relaxation_and_ground_state": ["The learned potential PET-MAD, first guess at the structure, which DFT may not use (10 atoms): 12 s on 4 vCPUs (AMD EPYC).", "Our DFT code, r²SCAN single point, 3 runs (10 atoms): from 10 s (30 k-points) to 45 s (48 k-points, spin-polarised) on 4 vCPUs (Intel Xeon), summing to 91 s.", "Our DFT code, r²SCAN relaxation (10 atoms, 48 k-points, 8 steps): 1.7 min on 4 vCPUs (Intel Xeon).", "Our DFT code, r²SCAN single point with band energies (10 atoms, 40 k-points, bands at 90 k-points): 21 s on 16 vCPUs (Intel Xeon).", "Our DFT code, r²SCAN single point with band energies (10 atoms, 40 k-points, bands at 24 k-points): 20 s on 4 vCPUs (Intel Xeon).", "Our DFT code, r²SCAN+SOC single point with band energies, 2 runs (10 atoms, 30 k-points): 23 s (bands at 9 k-points) and 2.9 min (with a search for the band edges over many further k-points) on 16 vCPUs (Intel Xeon).", "Together these used 73 vCPU-minutes."]}}